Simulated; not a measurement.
{"formula": "CrV2O6", "space_group": "P-1", "property": "effective masses", "method": {"name": "r²SCAN+U without spin–orbit coupling or phonons, as the bare bands' conductivity masses, averaged over each edge's carriers at 300 K", "program": "The DFT code and BoltzTraP2 26.3.1"}, "notes": ["A carrier's mass is the harmonic mean over directions.", "The distance to the next band is the least at one k-point, among the states within 0.1 eV of the edge.", "A density-of-states mass is that of one band with both spins which would hold as many carriers.", "The moments are held in their order, which a real crystal may have lost at 300 K. Another order, even of nearly the same energy, can halve or double a heavy mass.", "These masses can depend strongly on the U, and with the same U two codes differed by a quarter in one of our tests. Real carriers in such a crystal may hop as small polarons, which are left out.", "Coordinates of k are in the reciprocal axes of the conventional cell.", "The remaining notes are on the crystal's structure and ground state.", "In our tests on oxides, the gap in r²SCAN with a U missed measured ones by 0.5 eV on average, and was about as often too wide as too narrow.", "r²SCAN+U can choose the wrong magnetic order, or give one to a crystal that really has none.", "With a U, an order of the d orbitals can distort a crystal far more than it really does."], "caution": "Some of these results are doubtful; see the notes after them.", "values": {"electron_mass_mₑ": 4.5, "electron_masses_by_direction_mₑ": {"at 29° from [110]": 2.9, "at 26° from [1−11]": 5.2, "at 13° from [1−1−1]": 7.8}, "electron_density_of_states_mass_mₑ": 4.4, "effective_density_of_conduction_states_at_300_K_per_cm3": 2.3e+20, "conduction_bottom_at": "near k = (−0.24, 0.34, 0.01)", "distance_to_the_next_conduction_band_of_its_spin_eV": 0.06, "distance_to_the_conduction_bottom_of_the_other_spin_eV": 0.23, "hole_mass_mₑ": 6.0, "hole_masses_by_direction_mₑ": {"at 5° from [11−1]": 2.7, "at 15° from [1−1−1]": 9.1, "at 24° from [1−11]": 42}, "hole_density_of_states_mass_mₑ": 7.1, "effective_density_of_valence_states_at_300_K_per_cm3": 4.8e+20, "valence_top_at": "near k = (−0.24, 0.34, 0.01)", "distance_to_the_next_valence_band_of_its_spin_eV": 0.1, "distance_to_the_valence_top_of_the_other_spin_eV": 1.56}, "structure": {"cell": {"a": 5.129, "b": 6.424, "c": 7.857, "alpha": 65.9, "beta": 81.44, "gamma": 72.57}, "sites": [["Cr", "2i", 0.0019, 0.2616, 0.0038], ["V", "2i", 0.4292, 0.0375, 0.7064], ["V", "2i", 0.4599, 0.5428, 0.688], ["O", "2i", 0.188, 0.5116, 0.877], ["O", "2i", 0.1959, 0.0164, 0.8884], ["O", "2i", 0.2562, 0.5888, 0.196], ["O", "2i", 0.2632, 0.0904, 0.203], ["O", "2i", 0.337, 0.8755, 0.6078], ["O", "2i", 0.3733, 0.3499, 0.5838]], "relaxed_in": "r²SCAN+U (U = 1 eV on Cr and 1 eV on V)", "starting_structure": "a calculated one from the Alexandria database"}, "ground_state": {"method": "r²SCAN+U", "program": "dft", "energy_above_hull_meV_per_atom": 49, "magnetic_order": "ferromagnetic"}, "notes_on_the_results": {"notes": ["The gap of these bands, 1.22 eV, is well under HSE06's, 2.57, but HSE06 can overstate the gaps of such compounds, so either may be the nearer.", "The remaining notes are on the crystal's structure and ground state.", "The crystal's relaxation began in space group C2/m with 9 atoms in the primitive cell, and didn't keep that symmetry.", "Another structure of this formula, one built by analogy with a form of CrTa₂O₆, in space group Pc, lies 19 meV per atom below the crystal."], "on_the_method": {"known_error": "We have no test on magnets or on bands as narrow as its electrons' and holes', whose masses depend strongly on the functional and the U, and whose real carriers often hop as small polarons."}}, "run_times": {"this_property": ["r²SCAN+U single point with band energies, 6 runs (18 atoms, 180 k-points, spin-polarised): from 30 s (bands at 2 k-points) to 2.3 min (bands at 272 k-points) on 16 vCPUs (Intel Xeon), summing to 7.0 min.", "BoltzTraP2, band interpolation and Boltzmann transport (18 atoms, 10 bands, 469 irreducible k-points): 19 s on 4 vCPUs (Intel Xeon).", "Together these used 1.9 vCPU-hours."]}}